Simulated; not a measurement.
{"formula": "Bi2Te2S", "space_group": "R-3m", "property": "point defect", "of": {"defect": "S on Bi's site"}, "method": {"name": "r²SCAN+rVV10 supercell at one k-point, searched from several starting structures in PBEsol, corrected for its size, and set against HSE06's band edges", "program": "VASP 6.6.1, with our DFT code for the band edges and the permittivity, and pydefect 0.10.1 for the correction", "known_error": "This sort of defect wasn't checked systematically, but donors' levels deeper than 0.1 eV were 0.4 eV from measured ones on average, and anion vacancies' 0.6 eV; formation energies were 0.5 eV off for Schottky and Frenkel pairs, nearly all in halides, and a like calculation of neutral oxygen vacancies was 0.8 eV off."}, "notes": ["Charges from +1 to −1 were calculated, in a supercell of 50 atoms whose images lie 11.3 Å apart. There, at one mean-value k-point, away from Γ, VASP relaxed eight defect structures with PBEsol, and then, with r²SCAN+rVV10, the best at each charge that the defect held. A relaxation stops, often at its first step in the second functional, once it is predicted to gain under 4 meV more in the first or 8 meV in the second, and that gain is counted. One that runs out of steps may have up to 50 meV left. The size correction (after Kumagai and Oba) uses a static permittivity of 16 to 84 by axis.", "The remaining notes are on the crystal's structure and ground state.", "The ground state's two gaps alone don't show whether spin–orbit coupling has inverted the bands.", "Without spin–orbit coupling, the gap in r²SCAN+rVV10 of a compound of Pb, Bi or Po can be far wider than the real one, as it is in PbTe and Bi₂Te₃.", "With spin–orbit coupling a gap in r²SCAN+rVV10 is usually too narrow, unless the bands are inverted, so it needn't be nearer the real one than the gap without."], "caution": "Some of these results are doubtful; see the notes after them.", "structure": {"cell": {"a": 4.256, "c": 30.538}, "sites": [["Bi", "6c", 0, 0, 0.3901], ["Te", "6c", 0, 0, 0.2185], ["S", "3a", 0, 0, 0]], "relaxed_in": "r²SCAN+rVV10", "starting_structure": "a measured one from the Crystallography Open Database"}, "values": {"host_band_gap_eV": 0.78, "stable_charges": [0, -1], "further_charges_may_be_stable": true, "transition_levels": [{"charges": "0/-1", "above_valence_band_eV": 0.41, "below_conduction_band_eV": 0.38}], "formation_energy_with_fermi_level_at_valence_band_top_eV": {"0": 1.65, "-1": 2.06}, "formation_energy_with_fermi_level_in_mid_gap_eV": 1.65, "growth_for_these_energies": {"favours_the_defect": "most", "chemical_potentials_from_elements_at_0_K_eV": {"S": -0.28, "Bi": -0.71}, "in_equilibrium_with": ["elemental Te", "solid Bi₂S₃ from the Materials Project"]}, "opposite_growth": {"chemical_potentials_from_elements_at_0_K_eV": {"S": -0.76, "Bi": 0.0}, "in_equilibrium_with": ["elemental Bi", "solid Bi₄Te₃ from the Materials Project"], "adds_to_formation_energy_eV": 1.19}, "unpaired_electrons": {"0": 1, "-1": 0}, "capture_of_a_carrier": {"charge_before": -1, "captures": "hole", "zero_phonon_line_eV": 0.41, "relaxation_energy_eV": 0.23, "mean_phonon_energy_meV": 15, "huang_rhys_factor": 15.4, "classical_barrier_to_nonradiative_capture_eV": 0.04, "emission_peak_if_radiative_eV": null, "emission_width_at_300_K_eV": null}}, "ground_state": {"method": "r²SCAN+rVV10", "program": "our DFT code", "energy_above_hull_meV_per_atom": 0, "magnetic_order": "none"}, "notes_on_the_results": {"notes": ["Aligned by the mean electrostatic potential, HSE06's valence-band top lies 0.16 eV below r²SCAN+rVV10's, and its conduction-band bottom 0.05 eV above r²SCAN+rVV10's, whose gap is 0.57 eV with the supercell's settings. These values leave out spin–orbit coupling, which narrows the ground state's gap by 0.41 eV. Unless it is said below, a deep level stays put while those edges move, so its depth changes by that edge's shift.", "At a charge of +1, it has 3 Te at 2.51 to 2.58 Å, where Bi had 3 S at 3.01 Å and 3 Te at 3.03 Å, and lies 0.7 Å off the site. At a charge of 0, with one unpaired electron and 71% of the atoms' spin on one Te and one S, it has 3 Te at 2.46 to 3.08 Å, where Bi had 3 S at 3.01 Å and 3 Te at 3.03 Å, and lies 0.7 Å off the site. At a charge of −1, it has 2 Te at 2.44 Å, where Bi had 3 S at 3.01 Å and 3 Te at 3.03 Å, and lies 0.7 Å off the site.", "At a charge of −1 the defect can capture a hole from the valence-band top, which frees 0.41 eV. The atoms then move, by 4.1 amu^½ Å in mass-weighted distance, and give 0.23 eV to phonons, so the emission peaks at 0.18 eV. Of that relaxation, 0.07 eV is the correction for the cell's size, mostly for the ions' polarisation beyond it. The motion and its forces are only those within the cell. By the forces that set off that motion, the phonons' mean energy is 15 meV, and so the Huang–Rhys factor is 15. That makes the band 0.14 eV wide at half its height in the cold, and 0.26 eV at 300 K. The two states' parabolas cross 0.04 eV up, which is the classical barrier to capture without light. Any error in HSE06's gap passes into these energies. Stiff modes rule the phonons' mean energy, so the Huang–Rhys factor is a lower bound. By these energies so much of what the capture frees goes to phonons that it would hardly give light, so its peak and width are only for information. In our tests in GaN, this method's emission peaks were 0.15 to 0.9 eV too low.", "Not every starting structure settled in the search for a distortion that traps an electron at a charge of +1, so a lower state at a charge of 0 may have been missed.", "The energy at a charge of +1 turns on whether one of its orbitals shifts with a band edge from r²SCAN to HSE06, so neither that nor its levels are settled. Whether a charge more positive than 0 is stable isn't known, since that turns on an energy that this method can't give.", "These numbers aren't settled, and are only for information. With the Fermi level at the valence-band top, the formation energy came out at 1.43 eV at a charge of +1. Counted from the valence-band top, the runs put the level (+1/0) at 0.23 eV.", "Places off the site weren't searched at a charge of +1, and so small an ion may lie lower at one. Only the nearest neighbours are listed, so longer bonds may be left out.", "The remaining notes are on the crystal's structure and ground state.", "Learned potentials relaxed some other structures of this formula and put them higher, and DFT didn't calculate them, so one may still be lower."]}, "run_times": {"this_property": ["Our DFT code, r²SCAN single point, 2 runs (5 atoms): 3 s (64 k-points) and 5 s (338 k-points) on 4 vCPUs (AMD EPYC).", "Our DFT code, r²SCAN single point with band energies, 3 runs (5 atoms): from 3 s (169 k-points, bands at 3 k-points) to 6 s (169 k-points, bands at 88 k-points) on 4 vCPUs, summing to 14 s.", "Our DFT code, HSE06 single point with band energies (5 atoms, 100 k-points, bands at 3 k-points): 28 s on 16 vCPUs (AMD EPYC).", "Our DFT code, r²SCAN DFPT Γ-point phonons, permittivity and Born charges with their ground state (5 atoms, 338 k-points, further k-points of its own for the field's response): 2.3 min on 4 vCPUs (Intel Xeon 6975P-C).", "pydefect, finite-size charge corrections, 8 runs: 2 to 3 s each on 4 vCPUs, summing to 17 s.", "Its runs, timed or not, include those on the perfect crystal, and any on an element, but not those behind its hull of competing phases."]}}